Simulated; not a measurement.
{"formula": "Nb4NiRu5", "space_group": "C2/m", "property": "orbital make-up of the electronic states", "method": {"name": "r²SCAN, with Löwdin's projections of the states", "program": "our DFT code", "known_error": "In our tests on 61 crystals, our DFT code and VASP agreed within 0.05 eV on a centre and 1 point on a share nine times in ten, but another choice of orbitals often changes a share by 10 to 60% of itself, and typically moves a centre by 0.1 eV, or by 0.3 for an early metal's d and 0.7 for a metal's p."}, "notes": ["Our DFT code projects the states on free atoms' orbitals, made orthogonal by Löwdin's method, and our own script averages over energy, so counts and shares are approximate.", "A shell's centre is the mean energy of the middle 80% of its filled states, over all its element's atoms, and its marks are the means around their 10% and 90% points. Its count includes its share of the bonds, so a formally empty shell has one too.", "Energies are from the Fermi level, and states are counted down to −12 eV, or −17 for Nb 4d. A shell may have gaps between its marks, so its centre is a mean and needn't be a level. Weight in a distant band can pull a mark far out, and the centre too.", "Densities of states are of both spins, and are converged to about 5%, except beside narrow peaks and in dips. Those at the Fermi level are averaged over about 0.1 eV, so beside a steep edge they take in its tail.", "The rest of the states lies in shells that aren't named, such as most elements' outer s, or in no orbital, as between the atoms. Most metals' empty p shells aren't projected on, so their neighbours' counts and shares take in part of that weight."], "caution": "The crystal's structure or ground state is in some doubt; see the notes after the results.", "values": {"filled_shells": {"Nb 4d": {"electrons_per_atom": 4.1, "centre_eV": -3.28, "lower_mark_eV": -5.2, "upper_mark_eV": -1.0}, "Ni 3d": {"electrons_per_atom": 8.8, "centre_eV": -2.25, "lower_mark_eV": -3.8, "upper_mark_eV": -1.0}, "Ru 4d": {"electrons_per_atom": 7.3, "centre_eV": -3.06, "lower_mark_eV": -4.9, "upper_mark_eV": -1.1}}, "states_at_the_fermi_level_per_eV_per_atom": 0.52, "mean_states_per_eV_per_atom_in_ranges_from_the_fermi_level": {"−1.5 to 0 eV": 0.79, "−0.3 to 0 eV": 0.54, "0 to 0.3 eV": 0.57, "0 to 1.5 eV": 1.02}, "shares_at_the_fermi_level_percent": {"Ru 4d": 48, "Nb 4d": 31, "Ni 3d": 9, "the rest": 11}, "states_at_the_fermi_level_per_eV_per_atom_of_its_element": {"Nb 4d": 0.41, "Ni 3d": 0.49, "Ru 4d": 0.5}}, "structure": {"cell": {"a": 14.32, "b": 4.223, "c": 5.335, "beta": 110.33}, "sites": [["Nb", "4i", 0.1958, 0, 0.1306], ["Nb", "4i", 0.418, 0, 0.6574], ["Ni", "2a", 0, 0, 0], ["Ru", "2c", 0, 0, 0.5], ["Ru", "4i", 0.203, 0, 0.62], ["Ru", "4i", 0.3846, 0, 0.1352]], "relaxed_in": "r²SCAN", "starting_structure": "a calculated one from the Alexandria database"}, "ground_state": {"method": "r²SCAN", "program": "our DFT code", "energy_above_hull_meV_per_atom": 40, "magnetic_order": "antiferromagnetic"}, "notes_on_the_results": {"notes": ["Within 1.5 eV of the Fermi level the density of states, per eV and atom and averaged over about 0.1 eV, is highest (1.34) at the upper end of that range. Within 1.5 eV of the Fermi level it is lowest (0.49) at −0.35 eV.", "The remaining notes are on the crystal's structure and ground state.", "DFT often gives a metal weak moments that the real one lacks, so this one's may not be real."]}, "run_times": {"this_property": ["Our DFT code, r²SCAN single point with density of states (20 atoms, 210 k-points, 1,040-point k-mesh for the density of states, spin-polarised): 4.5 min on 16 vCPUs (AMD EPYC)."]}}